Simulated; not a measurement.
{"material": "amorphous CaMgSi₂O₆", "defect": "Cu in place of Mg", "method": "These results are calculated by density functional theory, in the hybrid HSE06 unless a key names another functional. The film is modelled by 6 periodic cells, with no surface, which were chosen from 8 for a low energy, a wide gap and few dangling bonds. First the learned potential PET-MAD-S 1.6 quenched them from the melt at about 70 K/ps, with springs to keep hot anions from pairing. r²SCAN then aged each by keeping whichever of over 100 local disturbances lowered it, and r²SCAN+rVV10 relaxed it to zero stress. Plain r²SCAN then relaxed its atoms once more. Each site is a random Mg atom of a cell. The film only relaxes about the defect, and isn't melted or annealed with it, so an impurity that was there during growth may be bonded otherwise. Our plane-wave PAW DFT code relaxed each charge at fixed volume and spin, first in r²SCAN (500 eV) from distorted starts and from the neighbouring charges' structures, and then in HSE06 (450 eV) from the best of those, at the k-point (¼, ¼, ¼), with Γ too for the band edges. Spin–orbit coupling and zero-point motion are left out. Charged cells have Kumagai and Oba's correction, and vertical levels that of Gake et al., both in our own code, with the film's dielectric constants from perturbation theory in r²SCAN, at Γ in one to three of its cells.", "known_error": "In our tests, mostly on vacancies, H and main-group guests in oxides and nitrides, a site's thermodynamic level in HSE06 moved by 0.05 eV in VASP at the same structures (root mean square), by 0.2 in a cell four times as large, and by 0.2 with 60% more starts, which moved a mean of six sites by 0.1. Most hardly moved, and a few by 1 eV or more. Those starts moved HSE06's vertical levels by 0.4 eV, and formation energies in both HSE06 and r²SCAN by 0.2, apart from two sites in Si₃N₄. Where we compared them, HSE06's gaps of such cells lay from about 1.5 eV under measured ones (SiO₂ and AlN) to about 1 over (Nb₂O₅), so whether a level near an edge is in a real film's gap isn't settled.", "check_against_measurements": "In HSE06, eleven vertical levels in amorphous oxides were 0.9 eV from measured absorption, photoemission and detrapping energies (root mean square), which misses our bar of 0.6, though an absorption also has the attraction that these leave out. The error in a change was 1.2 eV, against 2.1 for predicting none. HSE06's thermodynamic levels in two silicate glasses failed against redox potentials in melts: under 80% of pairs were in order, and changes were worse than predicting none. A melt compensates each charge and these cells don't, and the errors follow the defect's charge, by about 1 eV for each unit.", "warnings": ["Some of these results are doubtful; see the notes after them."], "definitions": "A level is the Fermi level at which two relaxed charges are equal in energy, whatever barrier lies between them. A vertical level keeps the atoms of its first charge, and has no attraction between electron and hole. Each method's edges are its own highest filled and lowest empty levels of the same cell with nothing added. They can be tail states, and they and the film's own traps can lie on the miscoordinated atoms that a fast quench leaves. U is the level at which a charge gains an electron less that at which it loses one. It is given only at sites where every carrier is on or beside the defect, and the spin on the Cu changes in both steps with no bond between anions made or broken, so its mean needn't be the difference of the mean levels. A carrier counts as spread if under about half of it lies in a sphere of 15 atoms' volume. So small a cell can't hold a shallow, hydrogen-like state. A state with no unpaired electron is spin-restricted. Each method has its own state of each charge, which is the lowest that it found, except that one with a spread carrier has to be 0.7 eV lower to count, and one with a carrier trapped elsewhere 0.5 eV. Charges that weren't tried can be lower, as the film itself can trap further carriers. A bond is any contact within 0.45 Å of the covalent radii's sum that no third atom bridges at over 80°. Formation energies have the Fermi level at the method's own valence edge, and exchange atoms with fcc Cu and hcp Mg. They leave out what the glass itself gained, where undoing the defect shows a gain. If the Cu held all the change, its formal valence would be the charge plus 2. An atom's spin or share is that in its Voronoi cell.", "charges_tried": ["+1", "0", "−1"], "site": "6 of 6", "place_angstrom": [6.41, 8.55, 6.41], "bonds_of_the_Mg_that_was_there_in_r2scan": "O at 1.94, O at 1.94, O at 2.01, O at 2.02 Å", "the_host_cells_atoms_by_number_of_bonds_in_r2scan": {"Ca": {"5": 3, "6": 7, "7": 1}, "Mg": {"4": 8, "5": 2, "6": 1}, "O": {"2": 9, "3": 46, "4": 11}, "Si": {"4": 22}}, "structure_before_relaxing_made_from_the_r2scan_host": {"lattice_angstrom": [[10.848, 0.107, -0.087], [0.106, 11.406, -0.366], [-0.085, -0.363, 11.692]], "positions_angstrom": {"Ca1": [5.95, 3.29, 5.07], "Ca2": [5.22, 10.77, 1.3], "Ca3": [7.24, 5.53, -0.56], "Ca4": [2.15, 2.2, 0.49], "Ca5": [1.87, 5.41, 1.4], "Ca6": [9.53, 8.4, 4.98], "Ca7": [5.25, 1.36, 11.22], "Ca8": [1.21, 5.0, 5.74], "Ca9": [5.76, 8.97, 9.88], "Ca10": [7.33, 5.93, 3.85], "Ca11": [3.5, 9.4, 4.65], "Mg12": [7.43, 0.61, 6.26], "Mg13": [5.19, 4.6, 1.7], "Mg14": [0.28, 10.61, 3.89], "Mg15": [2.89, 1.53, 5.75], "Mg16": [1.35, 9.65, 8.87], "Mg17": [8.44, 0.85, 3.5], "Mg18": [8.37, 2.0, 9.43], "Mg19": [9.94, 1.36, 0.88], "Mg20": [3.11, 7.76, 7.46], "Mg21": [2.69, 7.43, 10.3], "O22": [7.23, 9.54, 2.05], "O23": [7.4, 11.0, 4.23], "O24": [8.64, 0.61, 7.81], "O25": [0.51, 4.76, 10.9], "O26": [10.37, 0.91, 2.98], "O27": [9.91, 2.98, 6.94], "O28": [7.12, 8.36, 4.53], "O29": [8.22, 8.76, 7.06], "O30": [2.56, 4.81, 9.3], "O31": [5.64, 5.95, 7.33], "O32": [5.11, 4.92, 9.82], "O33": [3.75, -0.16, 6.28], "O34": [10.92, 7.16, 6.32], "O35": [5.29, 5.46, 4.81], "O36": [3.23, 7.79, 2.33], "O37": [10.57, 3.15, 4.46], "O38": [0.44, 0.68, 7.78], "O39": [0.65, 7.32, 1.82], "O40": [6.5, 10.77, 11.04], "O41": [1.49, 7.6, 8.61], "O42": [5.5, 6.47, 1.45], "O43": [10.85, 3.17, 0.55], "O44": [3.58, 2.86, 10.76], "O45": [4.27, 3.14, 8.16], "O46": [10.12, 10.62, 5.55], "O47": [4.35, 0.62, 8.75], "O48": [0.25, 5.27, 8.25], "O49": [8.22, 9.53, 9.67], "O50": [8.72, 0.71, 10.82], "O51": [8.24, 1.99, 5.09], "O52": [4.58, 7.87, 5.95], "O53": [5.59, 9.86, 7.59], "O54": [1.76, 9.83, 1.5], "O55": [0.67, 2.85, 9.12], "O56": [6.72, 6.88, 9.64], "O57": [1.98, 9.24, 10.62], "O58": [10.33, 9.99, 8.13], "O59": [3.3, 0.18, 0.55], "O60": [1.65, 2.42, 2.84], "O61": [6.43, 2.09, 9.34], "O62": [0.76, 0.38, 0.29], "O63": [8.37, 4.58, 5.34], "O64": [2.96, 9.75, 7.81], "O65": [4.72, 8.77, 0.21], "O66": [1.71, 2.83, 6.69], "O67": [3.19, 6.63, 0.09], "O68": [1.4, 8.93, 3.88], "O69": [2.03, 4.86, 3.68], "O70": [9.37, 6.78, 3.26], "O71": [8.89, 3.75, 10.47], "O72": [4.22, 7.35, 9.05], "O73": [3.73, 2.81, 4.48], "O74": [3.47, 3.8, 1.87], "O75": [8.32, 2.03, 1.91], "O76": [9.69, 9.71, 2.88], "O77": [9.69, 5.56, 0.92], "O78": [5.89, 1.69, 6.73], "O79": [5.75, 1.53, 1.85], "O80": [1.33, 0.76, 4.81], "O81": [6.48, 3.62, 0.48], "O82": [9.77, 7.55, 8.81], "O83": [6.57, 3.86, 2.96], "O84": [8.99, 10.64, 0.47], "O85": [5.14, 9.88, 3.39], "O86": [3.08, 5.96, 6.5], "O87": [9.06, 8.03, 0.89], "Si88": [10.09, 11.24, 7.02], "Si89": [5.32, 1.87, 8.21], "Si90": [6.71, 9.66, 3.63], "Si91": [0.54, 1.79, 3.84], "Si92": [1.72, 8.47, 2.37], "Si93": [4.22, 10.71, 7.4], "Si94": [6.87, 2.7, 1.81], "Si95": [9.21, 3.24, 5.44], "Si96": [8.09, 10.74, 10.79], "Si97": [10.15, 4.39, -0.18], "Si98": [1.0, 4.41, 9.39], "Si99": [9.89, 6.95, 1.78], "Si100": [5.43, 6.27, 8.92], "Si101": [2.03, 10.71, 0.11], "Si102": [9.04, 8.93, 8.41], "Si103": [8.79, 9.48, 1.6], "Si104": [0.16, 6.88, 7.98], "Si105": [0.5, 2.3, 7.57], "Si106": [4.27, 7.45, 1.01], "Si107": [4.6, 6.21, 6.03], "Si108": [2.83, 3.51, 3.35], "Si109": [3.86, 3.86, 9.56], "Cu110": [6.41, 8.55, 6.41]}}, "gap_in_hse06_ev": 5.56, "gap_in_r2scan_ev": 4.44, "levels": [{"charges": "+1/0", "above_valence_edge_in_hse06_ev": 0.18, "below_conduction_edge_in_hse06_ev": 5.39, "above_valence_edge_in_r2scan_ev": -0.08}, {"charges": "0/−1", "above_valence_edge_in_hse06_ev": 3.65, "below_conduction_edge_in_hse06_ev": 1.92, "above_valence_edge_in_r2scan_ev": 2.74}], "vertical_levels": [{"from_charge": "+1", "to_charge": "0", "above_valence_edge_in_hse06_ev": 1.53, "below_conduction_edge_in_hse06_ev": 4.03}, {"from_charge": "0", "to_charge": "−1", "above_valence_edge_in_hse06_ev": 5.04, "below_conduction_edge_in_hse06_ev": 0.53}, {"from_charge": "−1", "to_charge": "0", "above_valence_edge_in_hse06_ev": 2.11, "below_conduction_edge_in_hse06_ev": 3.45}], "u_by_charge_in_hse06_ev": {"0": 3.47}, "states_in_hse06": [{"charge": "+1", "unpaired_electrons": 0, "carriers": "on or beside the defect", "lowest_of_the_charges_tried_at_fermi_levels": "below 0.18 eV", "formation_energy_in_r2scan_ev": 4.32, "correction_included_in_hse06_ev": 0.28, "bonds_of_the_added_Cu": "O at 1.81, O at 1.81, O at 1.84, O at 1.88 Å", "other_minima": [{"uncorrected_energy_over_this_in_hse06_ev": -0.3, "unpaired_electrons": 2, "carriers": "some trapped elsewhere in the film"}], "unpaired_electrons_tried_in_either_method": [0, 2], "starts": {"HSE06": 2, "r²SCAN": 12}, "largest_force_ev_per_angstrom": 0.025, "relaxed_positions_of_atoms_that_moved_over_0.15_angstrom": {"Ca9": [5.74, 8.86, 10.02], "O22": [7.24, 9.4, 2.14], "O29": [8.12, 9.06, 6.97], "O47": [4.47, 0.51, 8.75], "O52": [4.8, 8.02, 5.97], "O53": [5.6, 9.73, 7.66], "O82": [9.6, 7.57, 8.6], "O86": [3.12, 6.28, 6.31], "Cu110": [6.41, 8.76, 6.36]}}, {"charge": "0", "unpaired_electrons": 1, "carriers": "on or beside the defect", "lowest_of_the_charges_tried_at_fermi_levels": "above 0.18 eV and below 3.65 eV", "formation_energy_in_r2scan_ev": 4.24, "bonds_of_the_added_Cu": "O at 1.91, O at 1.92, O at 1.94, O at 2.00 Å", "atoms_with_most_spin": [{"atom": "Cu110", "spin": 0.74}], "unpaired_electrons_tried_in_either_method": [1], "starts": {"HSE06": 1, "r²SCAN": 9}, "largest_force_ev_per_angstrom": 0.02, "relaxed_positions_of_atoms_that_moved_over_0.15_angstrom": {"O29": [8.2, 8.93, 7.0], "O31": [5.55, 5.83, 7.36], "O86": [3.08, 6.09, 6.41], "Cu110": [6.41, 8.71, 6.36]}}, {"charge": "−1", "unpaired_electrons": 0, "carriers": "on or beside the defect", "lowest_of_the_charges_tried_at_fermi_levels": "above 3.65 eV", "formation_energy_in_r2scan_ev": 6.98, "correction_included_in_hse06_ev": 0.19, "bonds_of_the_added_Cu": "O at 1.94, O at 2.00, O at 2.11 Å", "other_minima": [{"uncorrected_energy_over_this_in_hse06_ev": 0.07, "unpaired_electrons": 0}], "unpaired_electrons_tried_in_either_method": [0, 2], "starts": {"HSE06": 2, "r²SCAN": 14}, "largest_force_ev_per_angstrom": 0.03, "relaxed_positions_of_atoms_that_moved_over_0.15_angstrom": {"O22": [7.28, 9.71, 2.0], "O28": [7.25, 8.24, 4.24], "O31": [5.54, 5.74, 7.36], "O47": [4.2, 0.71, 8.72], "O53": [5.56, 10.0, 7.74], "O70": [9.48, 6.69, 3.33], "O75": [8.25, 1.9, 1.94]}}], "notes_on_the_results": {"warnings": ["HSE06 often shares a hole between two O in silica, as at five of our six sites of Al there, where spin resonance finds it on one."]}}